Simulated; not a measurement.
{"formula": "CaNi2", "space_group": "Fd-3m", "property": "surface energy and work function", "of": {"face": "(1 0 0)", "termination": "half a plane of Ca, with 2 Ni at 0.89 Å beneath it as cut"}, "method": {"name": "r²SCAN on a slab", "program": "dft", "known_error": "In our r²SCAN tests on four faces of Fe and Ni, work functions were 0.25 to 1.0 eV too low, and Fe's mean surface energy matched measurement; other magnets' are untested."}, "notes": ["Those differ slightly, which adds to the error of any difference between the runs, and can by itself fail a check.", "The slab was started in the crystal's magnetic order, and no other was tried at the face.", "The surface stress is rough: in our test on one face of a metal, it went from 0.8 to 1.9 N/m with the mesh and the thickness.", "The cut leaves half of one plane on each side, and a face that ends in a whole plane can have very different values.", "The cut breaks 39.5 Ca–Ni (2.95 Å), 15.8 Ni–Ni (2.52 Å) and 7.9 Ca–Ca (3.08 Å) bonds per nm², for the two new faces together.", "The slab is bare and stoichiometric. A learned potential (PET-OMat) chose its cut and starting positions, from which r²SCAN relaxed it. A reconstruction may have been missed, and no other thickness was tried."], "caution": "The crystal's structure or ground state is in some doubt; see the notes after the results.", "values": {"surface_energy_J_per_m2": 1.28, "work_function_eV": 3.02, "tensile_surface_stress_averaged_over_directions_N_per_m": 1.4, "outer_atoms_move_out_from_slab_middle_A": {"Ca": 0.12}}, "structure": {"origin_choice": 2, "cell": {"a": 7.12}, "sites": [["Ca", "8a", 0.125, 0.125, 0.125], ["Ni", "16d", 0.5, 0.5, 0.5]], "relaxed_in": "r²SCAN", "starting_structure": "a calculated one from the Materials Project", "slab": {"atoms": 36, "thickness_A": 10.7, "surface_cell": {"a": 7.12, "b": 7.12, "gamma": 90.0}}}, "ground_state": {"method": "r²SCAN", "program": "dft", "energy_above_hull_meV_per_atom": 0, "magnetic_order": "ferromagnetic", "kind_of_order_is_decided_in_this_method": false}, "notes_on_the_results": {"notes": ["Another cut of this face gives 1.33 J/m², as the mean of its two sides.", "Another cut of this face gives 1.26 J/m².", "The remaining notes are on the crystal's structure and ground state.", "The magnetic order is undecided, since the lowest states are too close to rank with confidence. DFT often gives a metal weak moments that the real one lacks, so this one's may not be real."]}, "run_times": {"this_property": ["The learned potential PET-OMat, first guess at the structure, which DFT may not use (6 atoms): 8 s on 4 vCPUs (AMD EPYC).", "The learned potential PET-OMat, screening and relaxations of candidate slabs, 3 runs (at most 96 atoms): from 34 s (1 face) to 2.5 min (7 faces) on 16 vCPUs (Intel Xeon), summing to 3.7 min.", "r²SCAN relaxation in a fixed cell, 7 runs (spin-polarised, cell with vacuum, 4 steps): from 33 s (18 atoms, 64 k-points) to 3.8 min (30 atoms, 48 k-points) on 16 vCPUs (AMD EPYC), summing to 14 min.", "r²SCAN single point, 9 runs (spin-polarised): from 47 s (18 atoms, 121 k-points, cell with vacuum) to 3.3 min (30 atoms, 88 k-points, cell with vacuum) on 16 vCPUs (AMD EPYC), summing to 15 min.", "r²SCAN single point, 3 runs (6 atoms, spin-polarised): from 77 s (1,936 k-points) to 2.9 min (2,288 k-points) on 4 vCPUs (AMD EPYC), summing to 5.8 min.", "r²SCAN single point (36 atoms, 77 k-points, spin-polarised, cell with vacuum): 6.8 min on 16 vCPUs (AMD EPYC).", "Together these used 11 vCPU-hours.", "These runs were for 7 cuts of its faces together."]}}